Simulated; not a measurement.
{"formula": "Pd3CuAg2", "space_group": "Cmmm", "property": "orbital make-up of the electronic states", "method": {"name": "r²SCAN, with Löwdin's projections of the states", "program": "our DFT code", "known_error": "In our tests on 61 crystals, our DFT code and VASP agreed within 0.05 eV on a centre and 1 point on a share nine times in ten, but another choice of orbitals often changes a share by 10 to 60% of itself, and typically moves a centre by 0.1 eV, or by 0.3 for an early metal's d and 0.7 for a metal's p."}, "notes": ["Our DFT code projects the states on free atoms' orbitals, made orthogonal by Löwdin's method, and our own script averages over energy, so counts and shares are approximate.", "A shell's centre is the mean energy of the middle 80% of its filled states, over all its element's atoms, and its marks are the means around their 10% and 90% points. Its count includes its share of the bonds, so a formally empty shell has one too.", "Energies are from the Fermi level, and states are counted down to −12 eV. A shell may have gaps between its marks, so its centre is a mean and needn't be a level. Weight in a distant band can pull a mark far out, and the centre too.", "Densities of states are of both spins, and are converged to about 5%, except beside narrow peaks and in dips. Those at the Fermi level are averaged over about 0.1 eV, so beside a steep edge they take in its tail.", "The rest of the states lies in shells that aren't named, such as most elements' outer s, or in no orbital, as between the atoms. Most metals' empty p shells aren't projected on, so their neighbours' counts and shares take in part of that weight."], "values": {"filled_shells": {"Pd 4d": {"electrons_per_atom": 9.5, "centre_eV": -2.15, "lower_mark_eV": -4.5, "upper_mark_eV": -0.6}, "Cu 3d": {"electrons_per_atom": 9.8, "centre_eV": -2.04, "lower_mark_eV": -3.5, "upper_mark_eV": -0.8}, "Ag 4d": {"electrons_per_atom": 9.8, "centre_eV": -4.37, "lower_mark_eV": -5.5, "upper_mark_eV": -2.2}}, "states_at_the_fermi_level_per_eV_per_atom": 0.43, "mean_states_per_eV_per_atom_in_ranges_from_the_fermi_level": {"−1.5 to 0 eV": 1.78, "−0.3 to 0 eV": 0.51, "0 to 0.3 eV": 0.38, "0 to 1.5 eV": 0.27}, "shares_at_the_fermi_level_percent": {"Pd 4d": 56, "Cu 3d": 8, "Ag 4d": 5, "the rest": 31}, "states_at_the_fermi_level_per_eV_per_atom_of_its_element": {"Pd 4d": 0.48, "Cu 3d": 0.2, "Ag 4d": 0.069}}, "structure": {"cell": {"a": 3.961, "b": 11.926, "c": 7.68}, "sites": [["Pd", "4k", 0, 0, 0.2405], ["Pd", "8n", 0, 0.33, 0.2332], ["Cu", "4i", 0, 0.1685, 0], ["Ag", "2b", 0.5, 0, 0], ["Ag", "2c", 0.5, 0, 0.5], ["Ag", "4j", 0, 0.1669, 0.5]], "relaxed_in": "r²SCAN", "starting_structure": "a calculated one from the Alexandria database"}, "ground_state": {"method": "r²SCAN", "program": "our DFT code", "energy_above_hull_meV_per_atom": 37, "magnetic_order": "none"}, "notes_on_the_results": {"notes": ["Within 1.5 eV of the Fermi level the density of states, per eV and atom and averaged over about 0.1 eV, is highest (2.66) at −1.35 eV. Within 1.5 eV of the Fermi level it is lowest (0.20) at the upper end of that range."]}, "run_times": {"this_property": ["Our DFT code, r²SCAN single point with density of states (12 atoms, 500 k-points, 2,916-point k-mesh for the density of states): 91 s on 16 vCPUs (Intel Xeon)."]}}